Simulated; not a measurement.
{"formula": "C12H8Br2N2O2Os", "space_group": "Pc", "property": "relaxed structure and formation energy", "method": {"name": "r²SCAN+rVV10", "program": "dft", "known_error": "On molecular and organic crystals with hydrogen in our tests, none with a Hubbard U, it put 14 formation energies 0.1 eV per atom below their measured enthalpies, and made volumes 5% too small, on average. Its competing phases and elements may have used any of our builds. Put on one zero, their energies agreed within 0.13 meV per atom in nine of ten, but about one magnetic run in fifty ended in another state."}, "notes": ["The values with spin–orbit coupling rest on a further run, with no atom moved. All the others leave it out.", "The hull is built from a list of measured and predicted phases of these elements, in the same method. Most of those were relaxed by a learned potential and then loosely by DFT, which in a few left the potential's cell as it was.", "In our tests the cohesive energies of 22 transition metals missed by 0.4 eV per atom on average, and a compound carries its elements' errors in proportion.", "The formation energy leaves out zero-point energy, which matters with so much hydrogen.", "The cohesive energy is relative to free atoms, and not to free molecules.", "An organic compound can lie far above the hull and still keep, since its bonds change only over high barriers.", "The groups are judged by their atoms' distances, and leave out bonds to metals.", "A label such as N1 counts that element's sites, in the structure's order.", "The formation energy is relative to N₂ molecules, H₂ molecules, hcp Os, graphite, O₂ molecules and solid Br₂.", "Our list of phases has no other structure of this formula, so none was compared.", "In a crystal of molecules, the gap in r²SCAN+rVV10 was typically 35 to 45% narrower than by G₀W₀ in our tests."], "structure": {"cell": {"a": 8.197, "b": 6.894, "c": 13.334, "beta": 114}, "sites": [["N", "2a", 0, 0.0614, 0], ["N", "2a", 0.0081, 0.393, 0.9028], ["H", "2a", 0.1368, 0.1661, 0.6007], ["H", "2a", 0.1561, 0.3885, 0.3731], ["H", "2a", 0.5529, 0.1111, 0.8753], ["H", "2a", 0.5591, 0.3701, 0.8044], ["H", "2a", 0.5657, 0.1946, 0.472], ["H", "2a", 0.587, 0.3217, 0.2225], ["H", "2a", 0.8672, 0.3378, 0.5893], ["H", "2a", 0.8958, 0.1983, 0.2548], ["Os", "2a", 0.2275, 0.2203, 0.007], ["C", "2a", 0.0062, 0.1066, 0.5521], ["C", "2a", 0.0227, 0.4394, 0.3563], ["C", "2a", 0.3963, 0.0467, 0.0987], ["C", "2a", 0.4105, 0.3749, 1.0029], ["C", "2a", 0.6813, 0.0496, 0.9265], ["C", "2a", 0.6903, 0.4248, 0.8187], ["C", "2a", 0.6884, 0.1232, 0.4811], ["C", "2a", 0.7065, 0.4015, 0.2716], ["C", "2a", 0.839, 0.1403, 0.9376], ["C", "2a", 0.8433, 0.3238, 0.8841], ["C", "2a", 0.8535, 0.2025, 0.5454], ["C", "2a", 0.875, 0.333, 0.2896], ["O", "2a", 0.4982, 0.0635, 0.6554], ["O", "2a", 0.5242, 0.4701, 0.9998], ["Br", "2a", 0.1995, 0.0412, 0.834], ["Br", "2a", 0.2081, 0.587, 0.6649]], "relaxed_in": "r²SCAN+rVV10", "before_relaxation": {"source": "a measured one from the Crystallography Open Database", "space_group": "Pc", "cell": {"a": 8.246, "b": 6.92, "c": 13.444, "beta": 113.78}, "sites": [["N", "2a", 0, 0.0617, 0], ["N", "2a", 0.0066, 0.3891, 0.8999], ["H", "2a", 0.1197, 0.1575, 0.5963], ["H", "2a", 0.1353, 0.3981, 0.3648], ["H", "2a", 0.5736, 0.0968, 0.8796], ["H", "2a", 0.5773, 0.37, 0.8053], ["H", "2a", 0.5864, 0.1901, 0.4751], ["H", "2a", 0.6068, 0.3404, 0.2266], ["H", "2a", 0.8658, 0.3175, 0.5867], ["H", "2a", 0.8896, 0.2236, 0.2554], ["Os", "2a", 0.2243, 0.2195, 0.005], ["C", "2a", 0.007, 0.1044, 0.5529], ["C", "2a", 0.0206, 0.445, 0.3527], ["C", "2a", 0.3963, 0.0486, 0.0989], ["C", "2a", 0.4082, 0.3777, 0.9995], ["C", "2a", 0.685, 0.0439, 0.9257], ["C", "2a", 0.6912, 0.4191, 0.8172], ["C", "2a", 0.6921, 0.1262, 0.4815], ["C", "2a", 0.7093, 0.4111, 0.2709], ["C", "2a", 0.8403, 0.1369, 0.937], ["C", "2a", 0.8444, 0.3199, 0.8825], ["C", "2a", 0.8566, 0.2016, 0.5469], ["C", "2a", 0.8764, 0.341, 0.288], ["O", "2a", 0.4969, 0.0546, 0.6538], ["O", "2a", 0.5153, 0.4667, 0.9957], ["Br", "2a", 0.2016, 0.0354, 0.8381], ["Br", "2a", 0.2078, 0.5865, 0.6598]]}}, "values": {"formation_energy_eV_per_atom": -0.21, "energy_above_hull_meV_per_atom": 210, "cohesive_energy_eV_per_atom": 5.32, "band_gap_eV": 2.04, "gap_is_direct": false, "least_direct_gap_eV": 2.12, "density_g_per_cm3": 2.71, "volume_Å3_per_atom": 12.75, "magnetic_order": "none", "formation_energy_with_spin_orbit_eV_per_atom": -0.208, "band_gap_with_spin_orbit_eV": 1.95, "least_direct_gap_with_spin_orbit_eV": 2.02, "covalent_groups_of_non_metals_per_formula_unit": {"C10H8N2": 1, "CO": 2}, "dimensions_of_bonding": 0, "is_polar": true, "nearest_neighbours_Å": {"H–C": 1.08, "C–O": 1.15, "N–C": 1.34, "Os–C": 1.86, "Os–Br": 2.54}, "neighbours": {"N1 and N2": "2 C at 1.34 to 1.36 Å (119° apart) and 1 Os at 2.13 Å", "H1, H2, H3, H4, H5, H6, H7 and H8": "1 C at 1.08 Å", "Os": "2 C at 1.86 Å (90° apart), 2 N at 2.13 Å and 2 Br at 2.54 and 2.55 Å [OsC₂N₂Br₂ octahedron, angles 77 to 98°]", "C1 and C2": "1 H at 1.08 Å, 1 N at 1.34 Å and 1 C at 1.38 to 1.39 Å (N–C–C 122°)", "C3 and C4": "1 O at 1.15 Å and 1 Os at 1.86 Å (O–C–Os 179 to 180°)", "C5, C6, C7, C8, C11 and C12": "1 H at 1.08 Å and 2 C at 1.38 to 1.39 Å (C–C–C 119 to 120°)", "C9 and C10": "1 N at 1.36 Å and 2 C at 1.39 to 1.46 Å", "O1 and O2": "1 C at 1.15 Å", "Br1 and Br2": "1 Os at 2.54 to 2.55 Å"}, "lowest_mixture_of_other_formulas": [{"formula": "NH4Br", "space_group": "P-43m", "share_of_atoms": 0.444, "formation_energy_eV_per_atom": -0.6, "structure_is_from": "the Materials Project"}, {"formula": "C", "share_of_atoms": 0.407}, {"formula": "CO2", "space_group": "Pa-3", "share_of_atoms": 0.111, "formation_energy_eV_per_atom": -1.384, "structure_is_from": "the Materials Project"}, {"formula": "Os", "share_of_atoms": 0.037}], "energy_above_that_mixture_meV_per_atom": 210}, "measured": ["Measured at 120 K: a = 8.246 Å, b = 6.920 Å, c = 13.444 Å and β = 113.78° (Jakonen et al., Dalton transactions, 2007; COD 7005731). The relaxed volume is 1.9% smaller. In the measured cell, the relaxed fractional coordinates put every atom but H within 0.08 Å of its measured place, and every H within 0.20 Å. A measured place of H is often rough, above all where it was found with X-rays, which hardly see H and put it too near the atom that it is bonded to. One C atom's nearest O in the measured crystal lies at 1.09 Å, and in the relaxed one those two lie 1.15 Å apart. Either the calculation or the measurement may be at fault, since published coordinates are often much less sure than the cell."], "notes_on_the_results": {"notes": ["DFT reaches this structure both by itself and after a learned potential has taken the relaxation's first steps. No distortion of lower symmetry was looked for, except any that an order of spins or orbitals brings, so the crystal may be unstable against one.", "The strongest bonds, judged by their lengths, form separate OsC₁₂O₂N₂H₈Br₂ groups, and the shortest contact between those is H–O at 2.39 Å. Between atoms other than H it is C–O at 3.16 Å.", "No moments survive from a start with parallel spins.", "The band gap is indirect, from Γ to the zone-boundary point k = (0.5, 0.5, 0). The least direct gap lies at the zone-boundary point k = (0.5, 0.5, 0). Here k is in the reciprocal axes of the conventional cell."]}, "run_times": {"relaxation_and_ground_state": ["The learned potential PET-MAD, first guess at the structure, which DFT may not use (54 atoms): 31 s on 4 vCPUs (AMD EPYC).", "r²SCAN+rVV10 single point, 3 runs (54 atoms): from 6 s (12 k-points) to 37 s (18 k-points, spin-polarised) on 16 vCPUs, summing to 68 s.", "r²SCAN+rVV10 relaxation, 3 runs (54 atoms): from 17 s (60 k-points, 2 steps) to 52 s (18 k-points, 10 steps) on 16 vCPUs, summing to 96 s.", "r²SCAN+rVV10 single point with band energies, 2 runs (54 atoms, 18 k-points): 54 s (bands at 45 k-points) and 65 s (bands at 41 k-points) on 16 vCPUs (Intel Xeon).", "r²SCAN+rVV10+SOC single point with band energies (54 atoms, 12 k-points, bands at 13 k-points): 26 s on 16 vCPUs (AMD EPYC).", "Together these used 84 vCPU-minutes."]}}